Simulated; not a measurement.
{"formula": "CsBiVCl6", "space_group": "P312", "property": "refractive index and optical absorption", "method": {"name": "r²SCAN+U+rVV10 by independent particles, moved to HSE06's gap, without excitons, local fields, phonons or spin–orbit coupling", "program": "dft", "known_error": "In our test on PbTe, whose gap spin–orbit coupling nearly closes, this method falsely made it a solar cell of 28% efficiency."}, "notes": ["In a magnet one shift for all transitions is crude, and those within an ion's own shell, which colour many such crystals, are missing. If p, d or f levels of Bi form a band edge, spin–orbit coupling mixes them, which can brighten a weak or forbidden transition, though not one that parity forbids, and can shrink the spread between polarisations.", "The onsets share the error of HSE06's gap. In our tests on 44 magnetic insulators of 3d metals, HSE06 missed the measured gap, mostly an edge of absorption, by 0.7 eV on average, and was usually too wide.", "The remaining notes are on the crystal's structure and ground state.", "In our tests on five chlorides and bromides, the gap in r²SCAN with a U was up to 1.5 eV too narrow.", "With spin–orbit coupling a gap in r²SCAN+U+rVV10 is usually too narrow, so it needn't be nearer the real one than the gap without.", "r²SCAN+U+rVV10 can choose the wrong magnetic order, or give one to a crystal that really has none."], "caution": "Some of these results are doubtful; see the notes after them.", "values": {"refractive_index_at_long_wavelengths": 1.79, "electronic_permittivity": 3.21, "refractive_index_at_589_nm": 1.84, "refractive_index_at_589_nm_by_polarisation": {"across c": 1.85, "along c": 1.8}, "birefringence_at_long_wavelengths": 0.04, "birefringence_at_589_nm": 0.05, "abbe_number": 22, "onset_of_direct_absorption_at_1_per_μm_eV": 3.36, "onset_above_band_gap_eV": 0.14, "onset_of_direct_absorption_at_10_per_μm_eV": 3.78, "direct_absorption_at_589_nm_per_μm": 0, "efficiency_of_an_ideal_solar_cell_0.5_μm_thick_by_direct_absorption_percent": 1.8}, "structure": {"cell": {"a": 6.754, "c": 7.691}, "sites": [["Cs", "1a", 0, 0, 0], ["Bi", "1d", "1/3", "2/3", 0.5], ["V", "1f", "2/3", "1/3", 0.5], ["Cl", "6l", 0.3788, 0.0239, 0.3069]], "relaxed_in": "r²SCAN+U+rVV10 (U = 1 eV on V)", "starting_structure": "a calculated one from the Alexandria database"}, "ground_state": {"method": "r²SCAN+U+rVV10", "program": "dft", "energy_above_hull_meV_per_atom": 50, "magnetic_order": "ferromagnetic", "kind_of_order_is_decided_in_this_method": false}, "notes_on_the_results": {"notes": ["Spin–orbit coupling takes much of r²SCAN+U+rVV10's gap, so this spectrum, which lacks it, may be far from the real one.", "Every transition is moved up by 0.68 eV, which makes the least direct gap 3.22 eV, as in HSE06. That is also its band gap.", "The transition across r²SCAN+U+rVV10's least direct gap, at A, is weak: its Kane energy 2|p|²/m is 0.03 eV, as a mean over polarisations (0.00 across c and 0.09 along c). The first transition at that point whose mean Kane energy is 1 eV or more lies 2.05 eV higher.", "Some polarisation reaches 1 per μm at 3.30 eV, and each has done so by 3.50 eV. But they don't all reach it at once until 5.30 eV. By axis, it is first reached at 3.49 eV across c and 3.30 eV along c.", "Up to 10 eV, the mean ε₂, smoothed by 0.1 eV, has 5 peaks, of which the lowest in energy and the most prominent are 0.68 at 3.8 eV, 3.9 at 5.7 eV, 5.2 at 7.0 eV and 2.7 at 8.3 eV.", "Spin–orbit coupling, which is left out, narrows the band gap by an estimated 1.06 eV, and may move the onsets by as much. The Abbe number would be lower, with the edge so near to blue light. A solar cell's efficiency could be far from this one.", "The remaining notes are on the crystal's structure and ground state.", "The magnetic order is undecided, since the lowest states are too close to rank with confidence.", "The gap depends on the order: in r²SCAN+U+rVV10 and on the same k-points, another state, with opposed spins and no net moment, has a gap that is 0.09 eV wider."]}, "run_times": {"this_property": ["HSE06 single point with band energies (9 atoms, 3×3×3 k-mesh, bands at 4 k-points, spin-polarised): 48 s on 16 vCPUs (Intel Xeon).", "r²SCAN+U+rVV10 single point with independent-particle optics (9 atoms, 192 k-points, 99 bands, k·p interpolation between the k-points, spin-polarised): 71 s on 16 vCPUs (Intel Xeon).", "r²SCAN+U+rVV10 single point with independent-particle optics (9 atoms, 192 k-points, 1 k-point for the optics, 27 empty bands, spin-polarised): 49 s on 16 vCPUs (Intel Xeon).", "Together these used 45 vCPU-minutes."]}}